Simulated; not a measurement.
{"formula": "K3Sb2Cl9", "space_group": "P-3m1", "property": "spin–orbit splittings at the band edges", "method": {"name": "r²SCAN with spin–orbit coupling", "program": "dft", "known_error": "In our tests on 11 semiconductors with no atom heavier than tellurium, r²SCAN's split-off energies were typically 5% under the measured ones (in Carrier and Wei, arXiv:cond-mat/0403409), while its gaps are usually too narrow, and its spin splittings have had only one test against measurement (Sakano et al., arXiv:1205.3005)."}, "notes": ["The bands, and so the gap, were made self-consistent with spin–orbit coupling, with no atom moved.", "The crystal has an inversion, which with time reversal keeps every level twofold, so no band's spins are split.", "The remaining notes are on the crystal's structure and ground state.", "The gap of a halide in r²SCAN+rVV10 is typically 25 to 35% too narrow, by our tests.", "With spin–orbit coupling a gap in r²SCAN+rVV10 is usually too narrow, so it needn't be nearer the real one than the gap without."], "caution": "The crystal's structure or ground state is in some doubt; see the notes after the results.", "structure": {"cell": {"a": 7.291, "c": 9.137}, "sites": [["K", "1a", 0, 0, 0], ["K", "2d", "1/3", "2/3", 0.349], ["Sb", "2d", "1/3", "2/3", 0.8065], ["Cl", "3e", 0.5, 0, 0], ["Cl", "6i", 0.1674, 0.8326, 0.6559]], "relaxed_in": "r²SCAN+rVV10", "starting_structure": "a calculated one from the Open Quantum Materials Database"}, "values": {"r²SCAN_gap_without_the_coupling_eV": 2.34, "r²SCAN_gap_with_the_coupling_eV": 2.08, "valence_top_at": "Γ", "conduction_bottom_at": "A", "valence_spin_splitting_meV": 0, "valence_spin_splitting_coefficient_α_eV_Å": 0, "conduction_spin_splitting_meV": 0, "conduction_spin_splitting_coefficient_α_eV_Å": 0}, "ground_state": {"method": "r²SCAN+rVV10", "program": "dft", "energy_above_hull_meV_per_atom": 55, "magnetic_order": "none"}, "notes_on_the_results": {"notes": ["Without the coupling, neither edge is a threefold level that lies clear of the other bands, so no split-off energy is given.", "The remaining notes are on the crystal's structure and ground state.", "Another structure of this formula, one built by analogy in space group P321, lies 10 meV per atom below the crystal."]}, "run_times": {"this_property": ["r²SCAN single point, 2 runs (14 atoms): 10 s (36 k-points) and 22 s (100 k-points) on 4 vCPUs (Intel Xeon).", "r²SCAN single point with band energies, 2 runs (14 atoms, 36 k-points): 12 s (bands at 14 k-points) and 17 s (bands at 24 k-points) on 4 vCPUs (Intel Xeon).", "r²SCAN+SOC single point with band energies (14 atoms, 36 k-points, with a search for the band edges over many further k-points): 15 s on 16 vCPUs (Intel Xeon).", "Together these used 8.1 vCPU-minutes."]}}